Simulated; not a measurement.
{"formula": "U(C2O4)2·2H2O", "space_group": "C2/c", "property": "orbital make-up of the electronic states", "method": {"name": "r²SCAN+rVV10, with Löwdin's projections of the states", "program": "our DFT code", "known_error": "In our tests on 61 crystals, our DFT code and VASP agreed within 0.05 eV on a centre and 1 point on a share nine times in ten, but another choice of orbitals often changes a share by 10 to 60% of itself, and typically moves a centre by 0.1 eV, or by 0.3 for an early metal's d and 0.7 for a metal's p."}, "notes": ["Our DFT code projects the states on free atoms' orbitals, made orthogonal by Löwdin's method, and our own script averages over energy, so counts and shares are approximate.", "A shell's centre is the mean energy of the middle 80% of its filled states, over all its element's atoms, and its marks are the means around their 10% and 90% points. Its count includes its share of the bonds, so a formally empty shell has one too.", "What a shell has below the lowest energy that is counted, as in the 2s bands of N, O and F, is left out, so its count can be short.", "Energies are from the valence-band top, and states are counted down to −12 eV. A shell may have gaps between its marks, so its centre is a mean and needn't be a level. Weight in a distant band can pull a mark far out, and the centre too.", "In reality the 5f states of U are much changed by spin–orbit coupling and by correlation, which are left out, so their figures are only a rough guide.", "The shares of the highest filled and the lowest empty state are means over any states that are degenerate with them. Those within 0.3 eV can differ, since a flatter band nearby can outweigh that state.", "The rest of the states lies in shells that aren't named, such as most elements' outer s, or in no orbital, as between the atoms. Most metals' empty p shells aren't projected on, so their neighbours' counts and shares take in part of that weight.", "The d shell of U is wide enough to take in part of the neighbours' states, so its weight in the filled states can be too high.", "The remaining notes are on the crystal's structure and ground state.", "A partly filled 5f shell has several states in r²SCAN, and a calculation can end in one that is up to 0.1 eV per atom above the lowest, with another gap and another ranking of the magnetic orders.", "The ground state's moments on uranium are the spins alone, without the orbital moments that spin–orbit coupling brings. The real moments on uranium, and their order, may be quite different, or they may vanish.", "r²SCAN puts the filled 5f levels of uranium too high and the empty ones too low, so the real gap may be much wider than r²SCAN's, as it was by 1.5 to 2 eV in our tests of three dioxides.", "With spin–orbit coupling a gap in r²SCAN+rVV10 is usually too narrow, so it needn't be nearer the real one than the gap without.", "r²SCAN+rVV10 can choose the wrong magnetic order, or give one to a crystal that really has none."], "caution": "The crystal's structure or ground state is in some doubt; see the notes after the results.", "structure": {"cell": {"a": 9.986, "b": 8.456, "c": 9.539, "beta": 89.85}, "sites": [["U", "4e", 0, 0.2458, 0.25], ["H", "8f", 0.2117, 0.1332, 0.7699], ["H", "8f", 0.2055, 0.2559, 0.6443], ["C", "8f", 0.0531, 0.4558, 0.5418], ["C", "8f", 0.067, 0.0337, 0.9749], ["O", "8f", 0.0912, 0.325, 0.4952], ["O", "8f", 0.0938, 0.4773, 0.1508], ["O", "8f", 0.1063, 0.0139, 0.3564], ["O", "8f", 0.1252, 0.1278, 0.0545], ["O", "8f", 0.2462, 0.2732, 0.2711]], "relaxed_in": "r²SCAN+rVV10", "starting_structure": "a measured one from the Crystallography Open Database"}, "values": {"filled_shells": {"U 6d": {"electrons_per_atom": 1.4, "centre_eV": -6.16, "lower_mark_eV": -9.3, "upper_mark_eV": -3.0}, "U 5f": {"electrons_per_atom": 2.6, "centre_eV": -0.77, "lower_mark_eV": -4.8, "upper_mark_eV": 0.0}, "H 1s": {"electrons_per_atom": 0.4, "centre_eV": -8.28, "lower_mark_eV": -9.4, "upper_mark_eV": -5.2}, "C 2p": {"electrons_per_atom": 1.4, "centre_eV": -6.89, "lower_mark_eV": -8.6, "upper_mark_eV": -3.6}, "O 2p": {"electrons_per_atom": 4.6, "centre_eV": -4.93, "lower_mark_eV": -8.7, "upper_mark_eV": -2.4}}, "shares_within_0.3_eV_of_the_valence_band_top_percent": {"U 5f": 93, "O 2p": 5, "C 2p": 1, "the rest": 1}, "shares_within_0.3_eV_of_the_conduction_band_bottom_percent": {"U 5f": 89, "O 2p": 6, "C 2p": 2, "U 6d": 1, "the rest": 1}, "shares_of_the_highest_filled_state_percent": {"U 5f": 90, "O 2p": 8, "C 2p": 1, "U 6d": 1, "the rest": 1}, "shares_of_the_lowest_empty_state_percent": {"U 5f": 89, "C 2p": 5, "O 2p": 3, "U 6d": 2, "the rest": 1}, "other_spins_edge_below_the_valence_band_top_eV": 1.73, "other_spins_edge_above_the_conduction_band_bottom_eV": 0.94, "top_and_bottom_have_opposite_spins": false}, "ground_state": {"method": "r²SCAN+rVV10", "program": "our DFT code", "energy_above_hull_meV_per_atom": 60, "magnetic_order": "ferromagnetic", "kind_of_order_is_decided_in_this_method": false}, "notes_on_the_results": {"notes": ["The remaining notes are on the crystal's structure and ground state.", "The magnetic order is undecided, since the lowest states are too close to rank with confidence.", "The gap depends on the order: in r²SCAN+rVV10 and on the same k-points, another state, with opposed spins and no net moment, has a gap that is 0.13 eV wider."]}, "run_times": {"this_property": ["Our DFT code, r²SCAN+rVV10 single point with density of states (38 atoms, 75 k-points, 486-point k-mesh for the density of states, spin-polarised): 2.9 min on 16 vCPUs (AMD EPYC)."]}}